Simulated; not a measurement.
{"series": "Capture at the levels of Ni_Y in bixbyite Y₂O₃", "what_changes": "the charge", "about": "These values are gathered from the members' own records, and the series may have further members that aren't given here. A pair of members is compared in the methods that have both. The methods disagree on it if two put it in opposite orders, each by more than any stated margin, and it's otherwise too close to tell if one is within that margin. Signs are counted likewise. A percentage is null where the mean size is within the margin. Agreement between methods doesn't show that they're right.", "quantities": [{"quantity": "the level above the valence band, in eV", "methods_and_checks": ["DFT, in supercells of 120 to 224 sites, with the screened hybrid HSE06, r²SCAN with 1/ε∞ of exact exchange (DD-r²SCAN), the middle-range hybrid HISS and plain r²SCAN. Each has its own band edges and its own curves, along the line between the two charges' minima. A small v is a vacancy. HSE06's levels passed their lab check, missing 55 measured ones, mostly in Si, Ge and GaN, by 0.13 eV on average (10% of the gap), while HISS's and r²SCAN's failed it. HSE06's differences within a host missed by 0.14 eV, nearly their own mean size, its only three in oxides were about 0.4 eV too shallow, and no gate oxide or silicon nitride was checked."], "members": [{"member": "(+2/+1)", "note": "It lies on site 1 of Y's 2 kinds (6 O at a mean 2.28 Å in the crystal). Its own record has further notes. The search for starts, in HSE06 or r²SCAN, met a state well under its own lowest Ni_Y(+2), at this charge or another, in which the host had rearranged further or another defect had formed. That state wasn't taken as a start.", "HSE06": 0.26, "HISS": 0.71}, {"member": "(+1/0)", "note": "It lies on site 1 of Y's 2 kinds (6 O at a mean 2.28 Å in the crystal). Its own record has further notes.", "HSE06": 1.05, "DD-r²SCAN": 1.38, "HISS": 1.24, "r²SCAN": 0.94}, {"member": "(0/-1)", "note": "It lies on site 1 of Y's 2 kinds (6 O at a mean 2.28 Å in the crystal).", "HSE06": 1.33, "DD-r²SCAN": 1.68, "HISS": 1.58, "r²SCAN": 1.17}], "agreement": {"margin": 0.03, "all methods": {"on_each_member's_sign": {"agree": 3, "disagree": 0}, "on_each_pair's_order": {"agree": 3, "disagree": 0}}, "HISS against HSE06": {"on_each_member's_sign": {"agree": 3, "disagree": 0}, "on_each_pair's_order": {"agree": 3, "disagree": 0}, "mean_difference": 0.297, "mean_absolute_difference_as_percent_of_the_mean_size": 33.7, "mean_absolute_difference_in_changes_between_members_as_percent_of_their_mean_size": 24.3}, "DD-r²SCAN against HSE06": {"on_each_member's_sign": {"disagree": 0}, "on_each_pair's_order": {"disagree": 0}, "mean_difference": 0.34, "mean_absolute_difference_as_percent_of_the_mean_size": 28.6, "mean_absolute_difference_in_changes_between_members_as_percent_of_their_mean_size": 7.1}, "r²SCAN against HSE06": {"on_each_member's_sign": {"disagree": 0}, "on_each_pair's_order": {"disagree": 0}, "mean_difference": -0.135, "mean_absolute_difference_as_percent_of_the_mean_size": 11.3, "mean_absolute_difference_in_changes_between_members_as_percent_of_their_mean_size": 17.9}}}, {"quantity": "the mean of the two charges' relaxation energies, in eV", "methods_and_checks": ["DFT, in supercells of 120 to 224 sites, with the screened hybrid HSE06, r²SCAN with 1/ε∞ of exact exchange (DD-r²SCAN), the middle-range hybrid HISS and plain r²SCAN. Each has its own band edges and its own curves, along the line between the two charges' minima. A small v is a vacancy. These missed their lab check: 20 in HSE06, mostly in GaN, were too large by 0.17 eV on average (53% of their mean), as an offset and not a factor, though changes within a host were good to 28%."], "members": [{"member": "(+2/+1)", "note": "It lies on site 1 of Y's 2 kinds (6 O at a mean 2.28 Å in the crystal). Its own record has further notes. HSE06's rests on an extended curve.", "HSE06": 1.14, "HISS": 1.1}, {"member": "(+1/0)", "note": "It lies on site 1 of Y's 2 kinds (6 O at a mean 2.28 Å in the crystal). Its own record has further notes.", "HSE06": 1.4, "DD-r²SCAN": 1.06, "HISS": 1.58, "r²SCAN": 1.18}, {"member": "(0/-1)", "note": "It lies on site 1 of Y's 2 kinds (6 O at a mean 2.28 Å in the crystal). HSE06's rests on an extended curve.", "HSE06": 1.29, "DD-r²SCAN": 1.2, "HISS": 1.41, "r²SCAN": 1.14}], "agreement": {"margin": 0.03, "all methods": {"on_each_member's_sign": {"agree": 3, "disagree": 0}}, "HISS against HSE06": {"on_each_member's_sign": {"agree": 3, "disagree": 0}, "on_each_pair's_order": {"agree": 3, "disagree": 0}, "mean_difference": 0.0867, "mean_absolute_difference_as_percent_of_the_mean_size": 8.9, "mean_absolute_difference_in_changes_between_members_as_percent_of_their_mean_size": 84.6}, "DD-r²SCAN against HSE06": {"on_each_member's_sign": {"disagree": 0}, "on_each_pair's_order": {"agree": 0}, "mean_difference": -0.215, "mean_absolute_difference_as_percent_of_the_mean_size": 16.0, "mean_absolute_difference_in_changes_between_members_as_percent_of_their_mean_size": 227.3}, "r²SCAN against HSE06": {"on_each_member's_sign": {"disagree": 0}, "on_each_pair's_order": {"disagree": 0}, "mean_difference": -0.185, "mean_absolute_difference_as_percent_of_the_mean_size": 13.8, "mean_absolute_difference_in_changes_between_members_as_percent_of_their_mean_size": 63.6}}}, {"quantity": "the classical barrier to capturing an electron, in eV, where the level is in the gap and the curves give one under 2.5", "methods_and_checks": ["DFT, in supercells of 120 to 224 sites, with the screened hybrid HSE06, r²SCAN with 1/ε∞ of exact exchange (DD-r²SCAN), the middle-range hybrid HISS and plain r²SCAN. Each has its own band edges and its own curves, along the line between the two charges' minima. A small v is a vacancy. These missed their lab check: half of 16 in HSE06 were 0.12 to 2.3 eV where the measured activation energy is under 0.09, so a high one doesn't show that the real capture is slow."], "members": [{"member": "(+2/+1)", "note": "It lies on site 1 of Y's 2 kinds (6 O at a mean 2.28 Å in the crystal). Its own record has further notes. HSE06's rests on an extended curve."}, {"member": "(+1/0)", "note": "It lies on site 1 of Y's 2 kinds (6 O at a mean 2.28 Å in the crystal). Its own record has further notes. HSE06's is over 2.5. r²SCAN's rests on an extended curve."}, {"member": "(0/-1)", "note": "It lies on site 1 of Y's 2 kinds (6 O at a mean 2.28 Å in the crystal)."}]}, {"quantity": "the classical barrier to capturing a hole, in eV, where the level is in the gap and the curves give one under 2.5", "methods_and_checks": ["DFT, in supercells of 120 to 224 sites, with the screened hybrid HSE06, r²SCAN with 1/ε∞ of exact exchange (DD-r²SCAN), the middle-range hybrid HISS and plain r²SCAN. Each has its own band edges and its own curves, along the line between the two charges' minima. A small v is a vacancy. These missed their lab check: half of 16 in HSE06 were 0.12 to 2.3 eV where the measured activation energy is under 0.09, so a high one doesn't show that the real capture is slow."], "members": [{"member": "(+2/+1)", "note": "It lies on site 1 of Y's 2 kinds (6 O at a mean 2.28 Å in the crystal). Its own record has further notes. HISS's rests on an extended curve.", "HISS": 0.04}, {"member": "(+1/0)", "note": "It lies on site 1 of Y's 2 kinds (6 O at a mean 2.28 Å in the crystal). Its own record has further notes. DD-r²SCAN's rests on an extended curve.", "HSE06": 0.02, "DD-r²SCAN": 0.05, "HISS": 0.02, "r²SCAN": 0.01}, {"member": "(0/-1)", "note": "It lies on site 1 of Y's 2 kinds (6 O at a mean 2.28 Å in the crystal). HSE06's, DD-r²SCAN's, HISS's and r²SCAN's rest on an extended curve.", "HSE06": 0.01, "HISS": 0.06, "r²SCAN": 0.0}]}]}